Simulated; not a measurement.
{"series": "Knocking atoms off bare Al(100), then modified (added F: 24 in the cell, or 18.9 per nm²), along the normal", "what_changes": "the kicked atoms", "about": "These values are gathered from the members' own records, and the series may have further members that aren't given here. A pair of members is compared in the methods that have both. The methods disagree on it if two put it in opposite orders, each by more than any stated margin, and it's otherwise too close to tell if one is within that margin. Signs are counted likewise. A percentage is null where the mean size is within the margin. Agreement between methods doesn't show that they're right.", "quantities": [{"quantity": "the least kick that takes it off, in eV", "methods_and_checks": ["Molecular dynamics in r²SCAN in VASP, on few k-points, with each threshold found to within 3%. Where surfaces are compared, each has one site, chosen for its few bonds to the host, and beside a foreign atom if any is. It needn't be the easiest site. A group's atoms all get the same velocity, and the threshold for a recoil of just one of them could be quite different. A sample was searched again in other functionals. Three thresholds in r²SCAN were checked against electron-beam damage. A threshold's largest part is the energy to free an atom, which was checked by 24 elements' cohesive energies, without zero-point or spin–orbit terms. In r²SCAN those are a mean of 0.36 eV (6%) off, and the differences between elements 0.51 eV (25%), of which 94% have the right sign. The three thresholds meet the marks that were set beforehand, but those differences miss theirs, of 20%, so a comparison between elemental solids is rough."], "members": [{"member": "AlF from atom 47, with 4 bonds to F", "r²SCAN": 9.95}, {"member": "F from atom 54, with 1 bond to Al", "r²SCAN": 8.92}]}, {"quantity": "the frozen removal energy, in eV", "methods_and_checks": ["In VASP, on few k-points. The energy to take the kicked atoms far away with every atom frozen, theirs and the slab's, as single points on the r²SCAN structure. The slab and the free atoms are each neutral, and each the lowest that a few starting spins led to. The other methods start from r²SCAN's electronic states, and only rVV10 has long-range dispersion. Nothing relaxes, so it's more than a desorption energy. It can't be measured."], "members": [{"member": "AlF from atom 47, with 4 bonds to F", "r²SCAN": 8.1, "r²SCAN+rVV10": 8.28, "PBEsol": 7.54, "RPBE": 6.44}, {"member": "F from atom 54, with 1 bond to Al", "r²SCAN": 7.22, "r²SCAN+rVV10": 7.25, "PBEsol": 7.41, "RPBE": 6.91}], "agreement": {"margin": 0.1, "all methods": {"on_each_member's_sign": {"agree": 2, "disagree": 0}, "on_each_pair's_order": {"agree": 0, "disagree": 1}}, "r²SCAN+rVV10 against r²SCAN": {"on_each_member's_sign": {"agree": 2, "disagree": 0}, "on_each_pair's_order": {"agree": 1, "disagree": 0}, "mean_difference": 0.105, "mean_absolute_difference_as_percent_of_the_mean_size": 1.4, "mean_absolute_difference_in_changes_between_members_as_percent_of_their_mean_size": 17.0}, "PBEsol against r²SCAN": {"on_each_member's_sign": {"agree": 2, "disagree": 0}, "on_each_pair's_order": {"agree": 1, "disagree": 0}, "mean_difference": -0.185, "mean_absolute_difference_as_percent_of_the_mean_size": 4.9, "mean_absolute_difference_in_changes_between_members_as_percent_of_their_mean_size": 85.2}, "RPBE against r²SCAN": {"on_each_member's_sign": {"agree": 2, "disagree": 0}, "on_each_pair's_order": {"agree": 0, "disagree": 1}, "mean_difference": -0.985, "mean_absolute_difference_as_percent_of_the_mean_size": 12.9, "mean_absolute_difference_in_changes_between_members_as_percent_of_their_mean_size": 153.4}}}]}